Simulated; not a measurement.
{"formula": "ScMg3Ni4", "space_group": "P4/mmm", "property": "orbital make-up of the electronic states", "method": {"name": "r²SCAN, with Löwdin's projections of the states", "program": "our DFT code", "known_error": "In our tests on 61 crystals, our DFT code and VASP agreed within 0.05 eV on a centre and 1 point on a share nine times in ten, but another choice of orbitals often changes a share by 10 to 60% of itself, and typically moves a centre by 0.1 eV, or by 0.3 for an early metal's d and 0.7 for a metal's p."}, "notes": ["Our DFT code projects the states on free atoms' orbitals, made orthogonal by Löwdin's method, and our own script averages over energy, so counts and shares are approximate.", "A shell's centre is the mean energy of the middle 80% of its filled states, over all its element's atoms, and its marks are the means around their 10% and 90% points. Its count includes its share of the bonds, so a formally empty shell has one too.", "Energies are from the Fermi level, and states are counted down to −12 eV, or −17 for Sc 3d. A shell may have gaps between its marks, so its centre is a mean and needn't be a level. Weight in a distant band can pull a mark far out, and the centre too.", "Densities of states are of both spins, and are converged to about 5%, except beside narrow peaks and in dips. Those at the Fermi level are averaged over about 0.1 eV, so beside a steep edge they take in its tail.", "The d shell of Sc is wide enough to take in part of the neighbours' states, so its weight in the filled states and at the Fermi level can be too high."], "caution": "Some of these results are doubtful; see the notes after them.", "structure": {"cell": {"a": 3.087, "c": 11.989}, "sites": [["Sc", "1a", 0, 0, 0], ["Mg", "1b", 0, 0, 0.5], ["Mg", "2g", 0, 0, 0.2543], ["Ni", "2h", 0.5, 0.5, 0.1267], ["Ni", "2h", 0.5, 0.5, 0.3765]], "relaxed_in": "r²SCAN", "starting_structure": "a calculated one from the Alexandria database"}, "values": {"filled_shells": {"Sc 3d": {"electrons_per_atom": 2.0, "centre_eV": -2.25, "lower_mark_eV": -3.7, "upper_mark_eV": -0.6}, "Ni 3d": {"electrons_per_atom": 9.0, "centre_eV": -1.86, "lower_mark_eV": -2.8, "upper_mark_eV": -1.1}}, "states_at_the_fermi_level_per_eV_per_atom": 0.44, "mean_states_per_eV_per_atom_in_ranges_from_the_fermi_level": {"−1.5 to 0 eV": 1.09, "−0.3 to 0 eV": 0.42, "0 to 0.3 eV": 0.53, "0 to 1.5 eV": 0.48}, "shares_at_the_fermi_level_percent": {"Ni 3d": 44, "Sc 3d": 13, "the rest": 43}, "states_at_the_fermi_level_per_eV_per_atom_of_its_element": {"Sc 3d": 0.46, "Ni 3d": 0.38}}, "ground_state": {"method": "r²SCAN", "program": "our DFT code", "energy_above_hull_meV_per_atom": 101, "magnetic_order": "ferromagnetic"}, "notes_on_the_results": {"notes": ["Within 1.5 eV of the Fermi level the density of states, per eV and atom and averaged over about 0.1 eV, is highest (3.45) at the lower end of that range. Within 1.5 eV of the Fermi level it is lowest (0.41) at −0.20 eV.", "The rest of the states lies in shells that aren't named, such as most elements' outer s, or in no orbital, as between the atoms. At the Fermi level it is so large that the named shells are a poor description. Most metals' empty p shells aren't projected on, so their neighbours' counts and shares take in part of that weight.", "The remaining notes are on the crystal's structure and ground state.", "DFT often gives a metal weak moments that the real one lacks, so this one's may not be real."]}, "run_times": {"this_property": ["Our DFT code, r²SCAN single point with density of states (8 atoms, 432 k-points, 2,646-point k-mesh for the density of states, spin-polarised): 49 s on 16 vCPUs (Intel Xeon)."]}}